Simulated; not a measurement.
{"material": "amorphous Si₇₂Ba₂₈ oxide", "nominal_atomic_percent": {"Ba": 10.29, "O": 63.24, "Si": 26.47}, "how_its_cells_were_made": "The learned potential PET-MAD-S 1.6 cooled 6 melts of about 98 atoms (starting temperature 3900 to 4300 K) at 86 to 95 K/ps, with its pressure corrected to DFT's, to 45% of their starting temperature, and then to 300 K in a few ps. VASP, in r²SCAN+rVV10 without spin, then relaxed each glass's atoms and volume at 0 K. Springs kept the hot anions from pairing. So fast a quench leaves more disorder than a real glass has, and the composition may really crystallise or unmix.", "cell": "Number 1 of 6. One cell's values scatter about the glass's.", "atoms_in_the_cell": {"Ba": 10, "O": 62, "Si": 26}, "structure": {"method": "A learned potential's quench, last relaxed in r²SCAN+rVV10 by our DFT code.", "cubic_cell_side_angstrom": 11.394, "positions_angstrom": {"Ba": [[2.22, 5.65, 3.75], [8.1, 10.72, 4.61], [5.34, 1.29, 6.77], [1.96, 7.96, 8.13], [6.08, 3.52, 3.27], [6.5, 8.4, 8.29], [10.67, 1.81, 9.86], [4.35, 8.67, 0.85], [8.31, 9.87, 1.1], [10.11, 2.54, 5.73]], "O": [[4.29, 4.48, 10.09], [3.77, 0.67, 3.0], [8.74, 10.28, 9.23], [3.36, 3.29, 3.45], [8.22, 3.12, 10.21], [3.64, 4.02, 6.71], [1.35, 11.18, 0.87], [5.89, 10.4, 2.66], [1.24, 3.22, 6.85], [8.75, 1.44, 0.71], [10.4, 0.11, 5.22], [8.5, 4.18, 7.85], [11.02, 10.21, 10.52], [4.1, 8.91, 7.01], [6.02, 10.26, 10.89], [4.98, 7.15, 10.22], [6.19, 4.06, 6.65], [0.47, 7.99, 4.18], [1.8, 5.91, 6.39], [9.21, 5.68, 9.82], [8.65, 1.72, 3.45], [0.27, 5.23, 1.75], [7.24, 3.69, 1.2], [7.32, 6.46, 6.89], [10.24, 9.15, 5.87], [6.68, 5.17, 9.53], [1.27, 10.25, 3.23], [11.29, 6.64, 11.01], [7.26, 10.68, 7.04], [5.98, 1.19, 4.32], [2.1, 5.15, 11.34], [0.01, 4.19, 4.13], [9.42, 8.91, 3.3], [4.87, 5.78, 5.17], [3.01, 8.6, 4.5], [4.59, 10.64, 5.05], [5.61, 8.26, 4.91], [9.61, 6.81, 4.88], [1.35, 1.48, 2.99], [10.47, 2.96, 1.92], [2.47, 2.65, 10.21], [2.17, 9.15, 10.63], [8.81, 7.89, 11.24], [0.59, 0.77, 6.93], [2.08, 4.85, 8.74], [10.55, 0.31, 2.14], [10.28, 8.03, 9.1], [4.69, 6.81, 2.79], [9.06, 1.18, 7.85], [11.08, 10.19, 7.93], [9.24, 5.11, 2.87], [8.31, 4.58, 5.25], [1.27, 9.92, 5.88], [6.77, 0.67, 9.08], [4.31, 0.68, 9.91], [1.66, 0.24, 9.79], [11.27, 3.96, 10.71], [7.11, 6.36, 3.79], [2.67, 1.51, 5.3], [4.77, 5.99, 7.94], [2.95, 1.47, 7.88], [6.27, 1.55, 0.02]], "Si": [[9.56, 1.66, 2.17], [0.76, 0.12, 2.35], [1.84, 1.68, 6.67], [5.12, 0.0, 3.64], [10.24, 8.26, 4.5], [4.3, 9.1, 5.45], [0.44, 5.19, 0.12], [10.7, 4.35, 2.73], [1.26, 10.42, 10.84], [4.89, 5.06, 6.62], [2.88, 1.25, 9.5], [8.6, 5.8, 4.17], [1.5, 9.22, 4.44], [11.18, 10.61, 6.31], [10.25, 9.64, 9.17], [2.8, 1.83, 3.66], [2.13, 4.57, 7.13], [2.7, 4.26, 10.13], [8.04, 0.04, 8.22], [7.63, 4.95, 6.71], [7.56, 2.53, 0.22], [8.16, 4.55, 9.43], [5.17, 5.73, 9.55], [9.84, 7.05, 10.39], [5.85, 0.36, 10.4], [5.58, 6.86, 4.09]]}}, "density": {"method": "The volume that VASP's r²SCAN+rVV10 gave after the learned potential's quench.", "known_error": "It was 4% from the measured density (root mean square) in 45 oxide glasses and dense films.", "g_per_cm3": 3.47}, "thermal_conductivity": {"method": "Calculated by the harmonic theory of Allen and Feldman, in r²SCAN+rVV10 without spin, by our plane-wave PAW DFT code. That relaxed the cell's atoms again at its volume, to 0.003 eV/Å, and found its force constants by perturbation theory, at 500 eV and Γ. They were interpolated to 4×4×4 wavevectors, with the long-ranged forces of the Born charges. A mode's diffusivity sums its couplings to the others by the heat flux, and we gave that sum's delta function a Gaussian's standard deviation of 1.4 meV, which is four spacings of the lower half of the modes. The modes have Bose–Einstein statistics, and the structure is frozen at every temperature. Anharmonicity, the long free paths of sound waves, any electrons' heat and a film's interfaces are left out.", "known_error": "It usually reads low, and it failed its check on films. For about 55 bulk oxide glasses at room temperature, it gave a median 0.8 of the measured value, and 0.65 to 1.1 for eight in ten. About a quarter of those were measured as diffusivities, which we multiplied by our own heat capacities. For 19 oxide and nitride films the median was 0.8 too, but that range was 0.5 to 1.6, and it predicted the changes between one laboratory's films no better than assuming none. In–Zn and In–Ga–Zn oxides read 0.45 to 0.75, and no oxide of Hf or Zr could be checked. Other temperatures are nearly unchecked, and the cold values can be much lower still, as Si₃N₄'s was at 100 K.", "at_300_k_w_per_m_k": 0.64, "along_x_y_and_z_at_300_k_w_per_m_k": [0.729, 0.592, 0.6], "by_temperature_w_per_m_k": {"100 K": 0.337, "150 K": 0.451, "200 K": 0.533, "250 K": 0.594, "300 K": 0.64, "400 K": 0.705, "500 K": 0.746, "600 K": 0.773}}, "dielectric_response": {"method": "Perturbation theory in r²SCAN+rVV10 by our DFT code, on a shifted 2×2×2 mesh, with the ions' part from the harmonic modes at Γ. One soft mode can dominate that part in a cell.", "known_error": "These weren't themselves checked against measurements. In 356 oxide cells both constants were a median 2% above those of a method in VASP, whose static constant erred by about 25% against measured oxides. That one was 1.6 to 1.8 times too high for five of nine films with much La or Zr, and only 0.4 to 0.6 of the four highest measured constants, those of Nb₂O₅, SrTa₂O₆, LaLuO₃ and a bismuth borate.", "electronic_dielectric_constant": 2.57, "static_dielectric_constant": 8.14, "mean_born_charges_e": {"Ba": 2.62, "O": -1.75, "Si": 3.17}}, "run_times": ["r²SCAN+rVV10 relaxation, perturbation theory with a field and Allen–Feldman sums in our DFT code (98 atoms): 374 s on 16 vCPUs (AMD EPYC)."]}